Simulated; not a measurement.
{"formula": "PdAuO2", "space_group": "P6_3/mmc", "property": "band gap", "method": {"name": "HSE06, without phonons or spin–orbit coupling", "program": "dft", "known_error": "In our tests HSE06 left no gap in two magnets that are measured to have one of about 1 eV or more."}, "notes": ["The calculation keeps the crystal's symmetry, so it could miss a gap that needs orbitals or charges to order, or atoms to pair.", "Spin–orbit coupling, which is left out, can open a gap in a partly filled 4d or 5d shell.", "The remaining notes are on the crystal's structure and ground state.", "Without a U, r²SCAN can turn an insulating oxide or halide with moments into a metal.", "r²SCAN can give a metal moments that are too large, or that the real one lacks, and can choose the wrong order."], "caution": "The crystal's structure or ground state is in some doubt; see the notes after the results.", "structure": {"cell": {"a": 3.221, "c": 12.05}, "sites": [["Pd", "2a", 0, 0, 0], ["Au", "2c", "1/3", "2/3", 0.25], ["O", "4f", "1/3", "2/3", 0.0821]], "relaxed_in": "r²SCAN", "starting_structure": "a calculated one from the Alexandria database"}, "values": {"band_gap_eV": 0.0, "sizes_of_the_largest_moments_within_atomic_spheres_μB": {"Pd": 0.71}}, "ground_state": {"method": "r²SCAN", "program": "dft", "energy_above_hull_meV_per_atom": 69, "band_gap_eV": 0.0, "band_gap_with_spin_orbit_eV": 0.0, "magnetic_order": "antiferromagnetic"}, "notes_on_the_results": {"notes": ["The remaining notes are on the crystal's structure and ground state.", "Another structure of this formula, one from the Materials Project in space group C2/m, lies 28 meV per atom below the crystal."]}, "run_times": {"this_property": ["HSE06 single point with band energies, 2 runs (8 atoms, 243 k-points, bands at 6 k-points, spin-polarised): 45 to 61 s each on 16 vCPUs.", "PBEsol+U single point, 6 runs (8 atoms, 50 k-points, spin-polarised): 6 to 10 s each on 4 vCPUs (Intel Xeon), summing to 52 s.", "PBEsol+U search for the lowest filling of the orbitals (8 atoms, 50 k-points, spin-polarised, light settings): 29 s on 4 vCPUs (Intel Xeon).", "Together these used 34 vCPU-minutes."]}}